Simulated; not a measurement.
{"formula": "RbLi2PSe4", "space_group": "I-42m", "property": "orbital make-up of the electronic states", "method": {"name": "r²SCAN+rVV10, with Löwdin's projections of the states", "program": "our DFT code", "known_error": "In our tests on 61 crystals, our DFT code and VASP agreed within 0.05 eV on a centre and 1 point on a share nine times in ten, but another choice of orbitals often changes a share by 10 to 60% of itself, and typically moves a centre by 0.1 eV, or by 0.3 for an early metal's d and 0.7 for a metal's p."}, "notes": ["Our DFT code projects the states on free atoms' orbitals, made orthogonal by Löwdin's method, and our own script averages over energy, so counts and shares are approximate.", "A shell's centre is the mean energy of the middle 80% of its filled states, over all its element's atoms, and its marks are the means around their 10% and 90% points. Its count includes its share of the bonds, so a formally empty shell has one too.", "Energies are from the valence-band top, and states are counted down to −17 eV. A shell may have gaps between its marks, so its centre is a mean and needn't be a level. Weight in a distant band can pull a mark far out, and the centre too.", "The shares of the highest filled and the lowest empty state are means over any states that are degenerate with them. Those within 0.3 eV can differ, since a flatter band nearby can outweigh that state.", "These states are calculated without spin–orbit coupling, which would split Rb 4p and Se 4p.", "The remaining notes are on the crystal's structure and ground state.", "The gap in r²SCAN+rVV10 is typically 20 to 30% too narrow, by our tests."], "caution": "Some of these results are doubtful; see the notes after them.", "structure": {"cell": {"a": 6.906, "c": 8.525}, "sites": [["Rb", "2a", 0, 0, 0], ["Li", "4d", 0, 0.5, 0.25], ["P", "2b", 0, 0, 0.5], ["Se", "8i", 0.1859, 0.1859, 0.3518]], "relaxed_in": "r²SCAN+rVV10", "starting_structure": "a calculated one from the Alexandria database"}, "values": {"filled_shells": {"Rb 4p": {"electrons_per_atom": 6.0, "centre_eV": -9.9, "lower_mark_eV": -10.0, "upper_mark_eV": -9.7}, "P 3p": {"electrons_per_atom": 2.9, "centre_eV": null, "lower_mark_eV": null, "upper_mark_eV": -4.1}, "Se 4p": {"electrons_per_atom": 4.8, "centre_eV": -1.77, "lower_mark_eV": -5.0, "upper_mark_eV": -0.4}}, "shares_within_0.3_eV_of_the_valence_band_top_percent": {"Se 4p": 98, "the rest": 2}, "shares_within_0.3_eV_of_the_conduction_band_bottom_percent": {"Se 4p": 59, "P 3p": 1, "the rest": 40}, "shares_of_the_highest_filled_state_percent": {"Se 4p": 99, "the rest": 1}, "shares_of_the_lowest_empty_state_percent": {"Se 4p": 59, "the rest": 41}}, "ground_state": {"method": "r²SCAN+rVV10", "program": "our DFT code", "energy_above_hull_meV_per_atom": 4, "magnetic_order": "none"}, "notes_on_the_results": {"notes": ["Part of P 3p lies far down, among the s bands, which pull its lower mark down to −12.5 eV, and can pull its centre too, which comes out at −6.25 eV, so neither is given as a value.", "The highest energy at which Rb 4p holds most of the states is −9.72 eV, and the next band begins 1.10 eV above that.", "The rest of the states lies in shells that aren't named, such as most elements' outer s, or in no orbital, as between the atoms. At the conduction-band bottom it is so large that the named shells are a poor description. Most metals' empty p shells aren't projected on, so their neighbours' counts and shares take in part of that weight."]}, "run_times": {"this_property": ["Our DFT code, r²SCAN+rVV10 single point with density of states (8 atoms, 5×5×5 k-mesh, 12×12×12 k-mesh for the density of states): 19 s on 16 vCPUs (Intel Xeon)."]}}